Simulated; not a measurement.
{"formula": "Rb2Mn2(SO4)3", "space_group": "P2_13", "property": "effective masses", "method": {"name": "r²SCAN+U without spin–orbit coupling or phonons, as the bare bands' conductivity masses, averaged over each edge's carriers at 300 K", "program": "The DFT code and BoltzTraP2 26.3.1"}, "notes": ["The distance to the next band is the least at one k-point, among the states within 0.1 eV of the edge.", "The masses are averaged over magnetic domains.", "The moments are held in their order, which a real crystal may have lost at 300 K. Another order, even of nearly the same energy, can halve or double a heavy mass.", "These masses can depend strongly on the U, and with the same U two codes differed by a quarter in one of our tests. Real carriers in such a crystal may hop as small polarons, which are left out.", "The remaining notes are on the crystal's structure and ground state.", "In our tests on oxides of divalent Mn or Ni, the gap in r²SCAN with a U was mostly too narrow, by up to 1.8 eV.", "r²SCAN+U can choose the wrong magnetic order, or give one to a crystal that really has none."], "caution": "Some of these results are doubtful; see the notes after them.", "values": {"electron_mass_mₑ": 0.51, "electron_density_of_states_mass_mₑ": 0.5, "effective_density_of_conduction_states_at_300_K_per_cm3": 8.9e+18, "conduction_bottom_at": "Γ", "distance_to_the_next_conduction_band_of_its_spin_eV": 0.19, "hole_mass_mₑ": 34, "hole_density_of_states_mass_mₑ": 14, "effective_density_of_valence_states_at_300_K_per_cm3": 1.3e+21, "valence_top_at": "Γ", "distance_to_the_next_valence_band_of_its_spin_eV": 0.0}, "structure": {"cell": {"a": 10.23}, "sites": [["Rb", "4a", 0.0497, 0.0497, 0.0497], ["Rb", "4a", 0.816, 0.816, 0.816], ["Mn", "4a", 0.3346, 0.3346, 0.3346], ["Mn", "4a", 0.5945, 0.5945, 0.5945], ["S", "12b", 0.0173, 0.2184, 0.3764], ["O", "12b", 0.0014, 0.0572, 0.7425], ["O", "12b", 0.0003, 0.081, 0.3335], ["O", "12b", 0.0364, 0.8055, 0.2255], ["O", "12b", 0.0988, 0.8439, 0.7467]], "relaxed_in": "r²SCAN+U (U = 1.7 eV on Mn)", "starting_structure": "a measured one from the Crystallography Open Database"}, "ground_state": {"method": "r²SCAN+U", "program": "dft", "energy_above_hull_meV_per_atom": 0, "magnetic_order": "antiferromagnetic", "kind_of_order_is_decided_in_this_method": false}, "notes_on_the_results": {"notes": ["The remaining notes are on the crystal's structure and ground state.", "The magnetic order is undecided, since the lowest states are too close to rank with confidence."], "on_the_method": {"known_error": "We have no test on magnets or on bands as narrow as its holes', whose masses depend strongly on the functional and the U, and whose real carriers often hop as small polarons."}}, "run_times": {"this_property": ["r²SCAN+U single point with band energies, 9 runs (76 atoms, 54 k-points, spin-polarised): from 4.4 min (bands at 20 k-points) to 22 min (bands at 160 k-points) on 16 vCPUs, summing to 1.7 h.", "BoltzTraP2, band interpolation and Boltzmann transport (76 atoms, 36 bands, 285 irreducible k-points): 5 s on 4 vCPUs (AMD EPYC).", "Together these used 28 vCPU-hours."]}}